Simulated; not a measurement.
{"formula": "YCuTeS", "space_group": "P2_1/c", "property": "point defect", "of": {"defect": "S on Te's site"}, "method": {"name": "HSE06 supercell at one k-point, with the atoms held where r²SCAN left them after a search in PBEsol, and corrected for its size", "program": "VASP 6.6.1, with our DFT code for the band gap and the permittivities, and pydefect 0.10.1 for the correction"}, "notes": ["Charges from +2 to −2 were calculated, in a supercell of 48 atoms whose images lie 9.7 Å apart. There, at one mean-value k-point, away from Γ, VASP relaxed 15 defect structures with PBEsol, and then, with r²SCAN, the best at each charge that the defect held. A relaxation stops, often at its first step in the second functional, once it is predicted to gain under 4 meV more in the first or 8 meV in the second, and that gain is counted. One that runs out of steps may have up to 50 meV left. The size correction (after Kumagai and Oba) uses a static permittivity of 20 to 37 by axis.", "An electron that might trap itself beside it wasn't sought. Only the nearest neighbours are listed, so longer bonds may be left out.", "The remaining notes are on the crystal's structure and ground state.", "r²SCAN puts Cu's and Ag's filled d levels too high, so such a compound's gap is typically 0.6 to 1.1 eV too narrow, and can close.", "With spin–orbit coupling a gap in r²SCAN is usually too narrow, so it needn't be nearer the real one than the gap without."], "values": {"host_band_gap_eV": 1.13, "stable_charges": [0], "transition_levels": []}, "structure": {"cell": {"a": 6.309, "b": 7.42, "c": 7.441, "beta": 92.73}, "sites": [["Y", "4e", 0.1377, 0.0227, 0.2699], ["Cu", "4e", 0.4229, 0.6543, 0.4637], ["Te", "4e", 0.3791, 0.1115, 0.7242], ["S", "4e", 0.0774, 0.7322, 0.4993]], "relaxed_in": "r²SCAN", "starting_structure": "a guess, made by putting other elements into another crystal's structure, and relaxing or resizing it with learned potentials"}, "ground_state": {"method": "r²SCAN", "program": "our DFT code", "energy_above_hull_meV_per_atom": 35, "magnetic_order": "none"}, "notes_on_the_results": {"notes": ["VASP then ran HSE06 on one of the defect's structures and on the perfect cell, with the atoms held. Those are the states that were stable in r²SCAN or might become so, and the hybrid hasn't tested any other charge. The valence-band top is the perfect cell's highest level, moved by r²SCAN's step from its k-point to the true top, and the gap of 1.1 eV is HSE06's by our DFT code. These values leave out spin–orbit coupling, which narrows the ground state's gap by 0.10 eV.", "The defect is neutral at every Fermi level, with no level found in the gap. No positive state was found to be stable in the gap. No negative state was found to be stable in the gap.", "Counting from the valence-band top, the study from r²SCAN's energies, in the same gap, has no level in the gap.", "At a charge of 0, it has 3 Cu at 2.30 to 2.42 Å and 2 Y at 2.90 Å, where Te had 3 Cu at 2.59 to 2.66 Å and 3 Y at 3.14 to 3.41 Å (of which 1 Y is now 3.65 Å away), and lies 0.3 Å off the site."], "on_the_method": {"known_error": "This sort of defect wasn't checked systematically, but donors' levels deeper than 0.1 eV were 0.3 eV from measured ones on average, and anion vacancies' 0.5 eV."}}, "run_times": {"this_property": ["Our DFT code, r²SCAN single point (16 atoms, 36 k-points): 15 s on 4 vCPUs (Intel Xeon).", "Our DFT code, HSE06 single point with band energies (16 atoms, 54 k-points, bands at 1 k-point): 4.4 min on 16 vCPUs (AMD EPYC).", "Our DFT code, HSE06 single point (16 atoms, 54 k-points): 3.6 min on 16 vCPUs (AMD EPYC).", "Our DFT code, r²SCAN single point with band energies (16 atoms, 54 k-points, bands at 4 k-points): 19 s on 4 vCPUs (Intel Xeon).", "Our DFT code, r²SCAN DFPT Γ-point phonons, permittivity and Born charges with their ground state (16 atoms, 108 k-points, 441-point k-mesh for the density and further k-points of its own for the field's response): 6.4 min on 16 vCPUs (AMD EPYC).", "pydefect, finite-size charge corrections, 12 runs: 2 to 3 s each on 4 vCPUs, summing to 33 s.", "Its runs, timed or not, include those on the perfect crystal, and the semilocal search for the defect's structures."]}}